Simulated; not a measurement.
{"formula": "Ba3In2O5Se", "space_group": "P4/mmm", "property": "band gap under pressure", "method": {"name": "r²SCAN, from cells of slightly less and more volume with the shape and atoms relaxed, at 0 K", "program": "dft", "known_error": "In our tests of r²SCAN on nine mostly stiff crystals without moments, the gap's dE/d ln V was on average 1.0 eV from the measured one and its dE/dP 7 meV per GPa, though a soft crystal's error per GPa can be many times that."}, "notes": ["The remaining notes are on the crystal's structure and ground state.", "The gap of an oxide of Zn, Cd, In or tetravalent Sn in r²SCAN is often half the real one."], "structure": {"cell": {"a": 4.224, "c": 11.701}, "sites": [["Ba", "1a", 0, 0, 0], ["Ba", "2g", 0, 0, 0.3453], ["In", "2h", 0.5, 0.5, 0.1772], ["O", "1c", 0.5, 0.5, 0], ["O", "4i", 0, 0.5, 0.2004], ["Se", "1d", 0.5, 0.5, 0.5]], "relaxed_in": "r²SCAN", "starting_structure": "a calculated one, made by putting other elements into a structure from the Materials Project or the Crystallography Open Database and relaxing it with the learned potential PET-OMat"}, "values": {"gap_slope_with_pressure_meV_per_GPa": 97.3, "gap_slope_with_log_volume_eV": -7.37, "least_direct_gap_slope_with_log_volume_eV": -7.37, "hydrostatic_bulk_modulus_GPa": 75.8}, "ground_state": {"method": "r²SCAN", "program": "dft", "energy_above_hull_meV_per_atom": 0, "band_gap_eV": 0.93, "magnetic_order": "none"}, "notes_on_the_results": {"notes": ["With 2% less and more volume (steps of 0.02 in ln V), and the shape and atoms relaxed, the pressure changes by +1.58 and −1.45 GPa, which is a bulk modulus of 75.8 GPa. Each 1% of volume changes a by 0.19% and c by 0.62%.", "The r²SCAN gap changes by +145 meV when squeezed and by −150 meV when stretched, so dE/d ln V is −7.37 eV and dE/dP is 97.3 meV per GPa.", "The gap stays direct, so the least direct gap has nearly the same slope."]}, "run_times": {"this_property": ["r²SCAN relaxation in a fixed cell, 5 runs (11 atoms, 196 k-points): from 7 s (1 step) to 12 s (4 steps) on 16 vCPUs (AMD EPYC), summing to 49 s.", "r²SCAN single point with band energies, 3 runs (11 atoms, bands at 30 k-points): from 12 s (50 k-points) to 15 s (128 k-points) on 4 vCPUs (AMD EPYC), summing to 42 s.", "Together these used 16 vCPU-minutes."]}}